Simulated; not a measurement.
{"formula": "Rh2Cu", "space_group": "C2/m", "property": "electric field gradients and quadrupole couplings", "method": {"name": "r²SCAN", "program": "dft", "known_error": "In our tests on 74 crystals, none a known magnet or with a U, 83 quadrupole couplings lay typically 10% from the measured ones, but small ones can be far off, and in four salts with nearly degenerate d orbitals Fe's Mössbauer splittings were mostly 1.6 to 3 times too large."}, "notes": ["The gradients are for atoms at rest. Vzz is the tensor's principal value of largest size. A coupling is the size of eQVzz/h, for the isotope's tabulated quadrupole moment Q (Stone, IAEA, INDC(NDS)-0833, 2021). A site's number counts its element's sites in the structure's order.", "The gradients are those of the magnetic state, whose order, uneven filling of the orbitals or slight distortion can give a site a gradient or an asymmetry that the structure's symmetry forbids. Where it makes a site's atoms differ, the largest is given. An NQR line leaves out the hyperfine field of that order, which would split it."], "caution": "Some of these results are doubtful; see the notes after them.", "values": {"sites": {"Rh1": {"Vzz_1e21_V_per_m2": 1.63, "asymmetry": 0.61}, "Rh2": {"Vzz_1e21_V_per_m2": -5.76, "asymmetry": 0.1}, "Cu": {"Vzz_1e21_V_per_m2": 0.59, "asymmetry": 0.18, "Vzz_axis": "along b (towards a neighbouring Cu)", "isotope": "63Cu", "quadrupole_coupling_size_MHz": 3.15, "highest_NQR_line_MHz": 1.58}}}, "structure": {"cell": {"a": 9.703, "b": 2.682, "c": 6.289, "beta": 105}, "sites": [["Rh", "4i", 0.1373, 0, 0.0256], ["Rh", "4i", 0.1969, 0, 0.6368], ["Cu", "4i", 0.4739, 0, 0.6891]], "relaxed_in": "r²SCAN", "starting_structure": "a calculated one from the Alexandria database"}, "ground_state": {"method": "r²SCAN", "program": "dft", "energy_above_hull_meV_per_atom": 70, "magnetic_order": "ferromagnetic"}, "notes_on_the_results": {"notes": ["By Löwdin's projections, Cu's d orbitals hold 9.71 electrons, and dxy + dx²−y² − (dxz + dyz)/2 − dz² is −0.02, with z along the axis of Vzz. These counts move charge from anions to cations, so they compare only between sites with like neighbours, and to about 0.03 electron. A positive imbalance makes Vzz more positive, but uneven p orbitals, which aren't counted, often outweigh it.", "At Rh1 and Rh2, a coarser mesh of k-points may change the gradient by up to a quarter, or by 0.04 × 10²¹ V/m² where it is small.", "The remaining notes are on the crystal's structure and ground state.", "DFT often gives a metal weak moments that the real one lacks, so this one's may not be real.", "The ground state leaves out spin–orbit coupling, which is strong on Rh, and can change or remove the moments, and with them the order and any gap."]}, "run_times": {"this_property": ["r²SCAN single point with electric field gradients, 2 runs (6 atoms, spin-polarised): 1.7 min (2,700 k-points) and 2.2 min (5,400 k-points) on 16 vCPUs (Intel Xeon).", "r²SCAN single point (6 atoms, 1,152 k-points, spin-polarised): 57 s on 16 vCPUs (Intel Xeon).", "Together these used 77 vCPU-minutes."]}}